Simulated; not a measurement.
{"material": "amorphous Al₀.₉Ba₀.₁O₁.₄₅ on monolayer MoSe₂", "family": "amorphous insulators on monolayer channels", "design": {"channel": "MoSe2", "host": "Al", "guest": "Ba", "share": 0.1, "nitrogen": 0}, "what": "one periodic stack of amorphous Al₀.₉Ba₀.₁O₁.₄₅ and monolayer MoSe₂, with two interfaces", "formula": "Al52Ba6Mo12H8O88Se24", "method": "A stack is periodic, with one perfect trigonal prismatic sheet of 12 formula units between the two faces of a film of the insulator. The film was melted and quenched alone by the learned potential PET-MAD, with every mass set to 25 u, and four hydrogens on each face, which extra anions balance (two H₂O in an oxide). Restraints kept it within 21 Å, the anions apart, and each hydrogen on an anion near its face. That potential, with D3's dispersion, laid the sheet on the film and set the stack's height. Then r²SCAN+rVV10 relaxed its atoms for up to about eight steps at Γ, and r²SCAN at one other k-point lined up the sheet and the film's middle by the potentials at their atoms. The insulator's edges are medians over 6 cells of the glass alone, which PET-MAD quenched and r²SCAN relaxed. They are from PBE0 with 1/ε∞ of exact exchange, in one snapshot of PET-MAD's zero-point and 300 K vibrations. The sheet is cut from the 2H crystal, as r²SCAN+rVV10 relaxes that. Its edges are the free sheet's in HSE06, each moved as spin–orbit coupling moves r²SCAN's. The code is our DFT code, but for the crystal, the spin–orbit shifts and the glass's ε∞, which are VASP's.", "check_against_measurements": {"summary": "This method failed its check, against 20 barriers for holes by photoemission on MoS₂ and WS₂ of one or more layers. A change of insulator was 1.31 eV off (root mean square), where 0.5 was allowed and predicting no change gives 1.28. The values were 1.0 eV off, and the worst, one each of TiO₂ and ZnO, 2.5 eV. Three changes of channel on silica were 0.95 eV off, against 0.57. Six conduction edges by internal photoemission were from 0.4 eV too low to 1.4 eV too high. These figures are from before hydrogen was tethered to the anions in the melt. The channel's gap, which the barrier for electrons subtracts, is unchecked, as are the density, the permittivity and the bonds.", "properties": {}}, "caveats": ["The barriers rest on the dipoles of the film's faces, which the potential and the assumed amount of hydrogen set, and the standard errors leave that out. The potential feels no long-range field, and nothing keeps a film unpolarised. So a stack's barriers are for the film's middle, between faces whose own can differ by 2 eV. An insulator that is grown on a sheet may meet it quite differently, and its screening of the sheet's gap isn't included.", "A stack has a gap if r²SCAN gives it over 0.3 eV at its one k-point. The others are averaged in, and the mean is unsound if they are the majority.", "By our own rule, a cell is partly crystallised if its cations' strongest Bragg peak is over half a perfect crystal's. Glassy ones have 0.15 to 0.4 of it, and some lie between.", "The hybrid's gaps of these glasses can miss those of real films by about 2 eV either way. Silica's is 9.9 eV against a measured 8.9 (Afanas'ev and Stesmans, 2000).", "The quick quench leaves defects in some films, such as molecules of water, or silicon with under four anions."], "this_stack": {"electron_barrier_ev": 2.322, "hole_barrier_ev": 3.061, "r2scan_gap_at_one_k_point_ev": 1.95}, "mean_of_all_stacks": {"electron_barrier_ev": 2.26, "hole_barrier_ev": 3.121, "percent_with_a_gap": 100.0}, "partly_crystallised": false, "strongest_bragg_peak_of_the_cations": 0.16, "closest_pair_across_without_hydrogen": {"atoms": "Se–O", "angstrom": 2.95}, "hydrogens_on_no_anion": 0, "oxygens_with_two_or_more_hydrogens": 0, "quench_ps": 14.7, "structure_from_learned_potential": {"lattice_angstrom": [[11.46, 0.0, 0.0], [-5.73, 9.924, 0.0], [0.0, 0.0, 26.143]], "sites_fractional": [["Mo", 0.1861, 0.6974, 0.0477], ["Se", 0.8542, 0.3662, 0.9857], ["Se", 0.8542, 0.3659, 0.1101], ["Mo", 0.3551, 0.0349, 0.0469], ["Se", 0.0213, 0.6989, 0.9843], ["Se", 0.021, 0.6994, 0.1114], ["Mo", 0.1868, 0.1989, 0.047], ["Se", 0.8548, 0.8663, 0.985], ["Se", 0.8532, 0.8655, 0.1103], ["Mo", 0.3538, 0.532, 0.047], ["Se", 0.02, 0.199, 0.9838], ["Se", 0.0206, 0.1984, 0.1107], ["Mo", 0.5219, 0.8654, 0.0471], ["Se", 0.1866, 0.5323, 0.984], ["Se", 0.1883, 0.5323, 0.111], ["Mo", 0.5205, 0.366, 0.0463], ["Se", 0.1877, 0.0323, 0.9841], ["Se", 0.1886, 0.0333, 0.1107], ["Mo", 0.6866, 0.6978, 0.047], ["Se", 0.3528, 0.3652, 0.9833], ["Se", 0.3541, 0.3656, 0.11], ["Mo", 0.854, 0.0334, 0.0473], ["Se", 0.5207, 0.6985, 0.9835], ["Se", 0.5208, 0.6983, 0.1102], ["Mo", 0.6859, 0.1982, 0.0476], ["Se", 0.3536, 0.8652, 0.9844], ["Se", 0.3541, 0.8672, 0.1094], ["Mo", 0.8544, 0.534, 0.0477], ["Se", 0.5217, 0.1994, 0.9832], ["Se", 0.5201, 0.201, 0.11], ["Mo", 0.0218, 0.8656, 0.0477], ["Se", 0.6889, 0.5324, 0.9835], ["Se", 0.6858, 0.5319, 0.1104], ["Mo", 0.0222, 0.3655, 0.0476], ["Se", 0.6873, 0.0329, 0.9839], ["Se", 0.6868, 0.0319, 0.1105], ["O", 0.8248, 0.6896, 0.7637], ["O", 0.0363, 0.5348, 0.5422], ["Al", 0.8283, 0.8259, 0.7328], ["Al", 0.7112, 0.53, 0.3145], ["O", 0.334, 0.0264, 0.6111], ["O", 0.8376, 0.9433, 0.2983], ["Al", 0.3772, 0.6859, 0.2658], ["Al", 0.9466, 0.3834, 0.7685], ["Al", 0.5065, 0.635, 0.7386], ["Al", 0.254, 0.519, 0.6325], ["Al", 0.7559, 0.3311, 0.6661], ["O", 0.7164, 0.6809, 0.4726], ["O", 0.5318, 0.7417, 0.4948], ["Al", 0.2946, 0.1346, 0.502], ["O", 0.6208, 0.5867, 0.3517], ["O", 0.5129, 0.4877, 0.752], ["O", 0.3859, 0.6083, 0.6884], ["O", 0.5945, 0.4387, 0.2675], ["O", 0.2774, 0.3738, 0.6213], ["O", 0.2068, 0.656, 0.6539], ["O", 0.3796, 0.8235, 0.7475], ["O", 0.2825, 0.8185, 0.5432], ["O", 0.6614, 0.7425, 0.7042], ["Al", 0.1527, 0.2406, 0.5797], ["O", 0.5106, 0.5102, 0.5443], ["O", 0.5001, 0.0628, 0.2054], ["O", 0.0435, 0.8045, 0.5906], ["Al", 0.7399, 0.0868, 0.5367], ["O", 0.5304, 0.704, 0.29], ["Al", 0.6259, 0.5179, 0.4966], ["Al", 0.2087, 0.6421, 0.5303], ["O", 0.3553, 0.819, 0.8516], ["O", 0.3651, 0.9639, 0.3741], ["O", 0.4202, 0.0856, 0.4908], ["O", 0.0494, 0.2885, 0.5476], ["O", 0.7839, 0.0312, 0.5957], ["O", 0.5723, 0.0078, 0.5601], ["Al", 0.9548, 0.0816, 0.332], ["O", 0.4527, 0.641, 0.3966], ["O", 0.5106, 0.7034, 0.7984], ["O", 0.4868, 0.8944, 0.6609], ["Al", 0.8807, 0.949, 0.5918], ["O", 0.532, 0.4681, 0.4402], ["O", 0.4068, 0.2536, 0.6827], ["O", 0.0373, 0.9428, 0.8657], ["Al", 0.6419, 0.1289, 0.2457], ["Al", 0.7305, 0.8441, 0.4826], ["O", 0.3724, 0.4033, 0.845], ["O", 0.1362, 0.4286, 0.3871], ["Al", 0.4221, 0.7337, 0.444], ["Al", 0.4794, 0.6485, 0.5509], ["O", 0.2817, 0.2132, 0.4477], ["Al", 0.2133, 0.909, 0.5748], ["Al", 0.4589, 0.8984, 0.2182], ["O", 0.8351, 0.4149, 0.6096], ["O", 0.7058, 0.8423, 0.4153], ["Al", 0.4662, 0.0621, 0.4254], ["O", 0.549, 0.5111, 0.6422], ["Al", 0.8319, 0.5571, 0.7345], ["O", 0.7344, 0.4553, 0.516], ["O", 0.9906, 0.435, 0.2972], ["Ba", 0.0753, 0.1497, 0.7014], ["O", 0.7082, 0.0505, 0.7003], ["Al", 0.438, 0.9499, 0.5181], ["Al", 0.1065, 0.5473, 0.417], ["O", 0.8714, 0.4844, 0.7847], ["O", 0.759, 0.018, 0.4806], ["O", 0.9594, 0.6324, 0.6851], ["O", 0.0434, 0.0808, 0.6071], ["Al", 0.4663, 0.8266, 0.8044], ["O", 0.7976, 0.2717, 0.2355], ["Al", 0.6661, 0.8773, 0.2958], ["O", 0.1605, 0.974, 0.5208], ["Al", 0.9587, 0.7685, 0.6496], ["Al", 0.9338, 0.5316, 0.3342], ["Al", 0.4629, 0.1521, 0.6445], ["O", 0.2062, 0.0898, 0.7621], ["O", 0.587, 0.1387, 0.3084], ["Al", 0.4757, 0.9635, 0.3295], ["Al", 0.4334, 0.3782, 0.5921], ["Al", 0.6374, 0.0132, 0.6309], ["O", 0.5012, 0.2296, 0.3963], ["O", 0.1048, 0.5145, 0.7472], ["O", 0.2884, 0.5333, 0.2993], ["O", 0.8847, 0.637, 0.3045], ["O", 0.0962, 0.0751, 0.3573], ["Al", 0.6446, 0.6901, 0.6393], ["Al", 0.6985, 0.3323, 0.5657], ["O", 0.357, 0.3656, 0.3518], ["O", 0.6925, 0.4238, 0.7005], ["O", 0.6446, 0.127, 0.41], ["Al", 0.968, 0.3757, 0.5759], ["Al", 0.9151, 0.5351, 0.4953], ["O", 0.8171, 0.7771, 0.6202], ["O", 0.9743, 0.8877, 0.6949], ["Al", 0.5128, 0.4064, 0.8138], ["O", 0.9306, 0.6566, 0.8685], ["O", 0.2783, 0.1334, 0.2819], ["Al", 0.0497, 0.5251, 0.6837], ["Al", 0.6181, 0.6541, 0.413], ["O", 0.3083, 0.5916, 0.5674], ["O", 0.8457, 0.9565, 0.7716], ["Ba", 0.128, 0.1774, 0.8374], ["Al", 0.2212, 0.2149, 0.3222], ["Al", 0.125, 0.4113, 0.3214], ["Ba", 0.1139, 0.788, 0.8068], ["O", 0.7582, 0.4134, 0.3492], ["Al", 0.5366, 0.4166, 0.6966], ["O", 0.0706, 0.4183, 0.6345], ["O", 0.4599, 0.9029, 0.4556], ["Al", 0.7764, 0.0616, 0.7635], ["O", 0.9519, 0.457, 0.4471], ["O", 0.3747, 0.8418, 0.2824], ["Al", 0.6446, 0.2449, 0.3642], ["Al", 0.3551, 0.7471, 0.687], ["O", 0.2464, 0.6362, 0.4634], ["O", 0.5994, 0.9252, 0.3495], ["O", 0.6062, 0.9885, 0.7879], ["Al", 0.9933, 0.8331, 0.5242], ["O", 0.3841, 0.7286, 0.2018], ["Ba", 0.0493, 0.2295, 0.4487], ["O", 0.7981, 0.2591, 0.541], ["Al", 0.8212, 0.4934, 0.849], ["O", 0.6287, 0.9632, 0.246], ["O", 0.8725, 0.1177, 0.38], ["Al", 0.5312, 0.9855, 0.7236], ["O", 0.5383, 0.2975, 0.5921], ["O", 0.2967, 0.2414, 0.5518], ["O", 0.5791, 0.7554, 0.5976], ["O", 0.0884, 0.2487, 0.303], ["O", 0.6635, 0.487, 0.847], ["O", 0.8891, 0.365, 0.7037], ["O", 0.4756, 0.2526, 0.7921], ["O", 0.6343, 0.1752, 0.6386], ["Ba", 0.1274, 0.8738, 0.3286], ["O", 0.452, 0.0788, 0.7117], ["O", 0.9714, 0.7035, 0.4874], ["O", 0.9171, 0.2189, 0.7805], ["O", 0.8778, 0.8953, 0.527], ["O", 0.0805, 0.6358, 0.368], ["Al", 0.7116, 0.0078, 0.4048], ["O", 0.8546, 0.3628, 0.8629], ["Ba", 0.7719, 0.7481, 0.8589], ["Al", 0.3725, 0.1549, 0.7446], ["Al", 0.4458, 0.5566, 0.3355], ["Al", 0.4174, 0.3199, 0.4087], ["H", 0.8305, 0.297, 0.2011], ["H", 0.9209, 0.3676, 0.2733], ["H", 0.3654, 0.1796, 0.2657], ["H", 0.6226, 0.4274, 0.2342], ["H", 0.0503, 0.9131, 0.8986], ["H", 0.3745, 0.8328, 0.8875], ["H", 0.8497, 0.3237, 0.8957], ["H", 0.3798, 0.4909, 0.846]]}, "structure_after_r2scan": {"lattice_angstrom": [[11.46, 0.0, 0.0], [-5.73, 9.924, 0.0], [0.0, 0.0, 26.143]], "sites_fractional": [["Mo", 0.2301, 0.7392, 0.0459], ["Se", 0.8997, 0.4109, 0.9837], ["Se", 0.8992, 0.4091, 0.1096], ["Mo", 0.3992, 0.0769, 0.046], ["Se", 0.0647, 0.7414, 0.9825], ["Se", 0.0659, 0.7423, 0.1102], ["Mo", 0.2316, 0.2416, 0.0464], ["Se", 0.8984, 0.9089, 0.9833], ["Se", 0.8985, 0.9086, 0.1098], ["Mo", 0.398, 0.5753, 0.0463], ["Se", 0.065, 0.2411, 0.9824], ["Se", 0.065, 0.2418, 0.11], ["Mo", 0.5659, 0.908, 0.0461], ["Se", 0.2317, 0.5741, 0.982], ["Se", 0.2309, 0.5737, 0.1099], ["Mo", 0.565, 0.4084, 0.0463], ["Se", 0.2322, 0.076, 0.9825], ["Se", 0.2327, 0.0756, 0.1101], ["Mo", 0.731, 0.7414, 0.0464], ["Se", 0.3984, 0.4084, 0.9829], ["Se", 0.3982, 0.4087, 0.1101], ["Mo", 0.898, 0.0757, 0.0463], ["Se", 0.5648, 0.7412, 0.9823], ["Se", 0.5649, 0.7412, 0.1101], ["Mo", 0.7307, 0.2419, 0.0463], ["Se", 0.3982, 0.9081, 0.983], ["Se", 0.3966, 0.9073, 0.1079], ["Mo", 0.8988, 0.5769, 0.0466], ["Se", 0.5653, 0.2428, 0.9822], ["Se", 0.5645, 0.2423, 0.1102], ["Mo", 0.0663, 0.9087, 0.0463], ["Se", 0.7316, 0.5745, 0.983], ["Se", 0.7312, 0.5753, 0.1102], ["Mo", 0.066, 0.4082, 0.046], ["Se", 0.7317, 0.0757, 0.9826], ["Se", 0.7312, 0.0752, 0.11], ["O", 0.8161, 0.6745, 0.7658], ["O", 0.0249, 0.5247, 0.5419], ["Al", 0.8154, 0.8091, 0.7348], ["Al", 0.7044, 0.5266, 0.3145], ["O", 0.3188, 0.0141, 0.6153], ["O", 0.8306, 0.9401, 0.2971], ["Al", 0.3714, 0.6828, 0.2644], ["Al", 0.9388, 0.3701, 0.7651], ["Al", 0.4934, 0.6216, 0.7387], ["Al", 0.2428, 0.509, 0.6321], ["Al", 0.7436, 0.3201, 0.6656], ["O", 0.7066, 0.6731, 0.4725], ["O", 0.5216, 0.7332, 0.4949], ["Al", 0.2837, 0.1249, 0.5017], ["O", 0.6117, 0.5809, 0.3515], ["O", 0.4964, 0.472, 0.7519], ["O", 0.3731, 0.5969, 0.6887], ["O", 0.5907, 0.4397, 0.2659], ["O", 0.2665, 0.3637, 0.6213], ["O", 0.1966, 0.6487, 0.6534], ["O", 0.3709, 0.8124, 0.7485], ["O", 0.2722, 0.8103, 0.5438], ["O", 0.6501, 0.725, 0.7049], ["Al", 0.1406, 0.2298, 0.5803], ["O", 0.4995, 0.5004, 0.5441], ["O", 0.4931, 0.064, 0.2059], ["O", 0.0323, 0.7936, 0.591], ["Al", 0.7295, 0.0774, 0.5369], ["O", 0.524, 0.7011, 0.2894], ["Al", 0.6155, 0.5098, 0.4962], ["Al", 0.1976, 0.6337, 0.5305], ["O", 0.3466, 0.8055, 0.8528], ["O", 0.3577, 0.959, 0.3739], ["O", 0.4105, 0.0773, 0.4912], ["O", 0.0363, 0.2762, 0.5479], ["O", 0.7717, 0.0186, 0.5955], ["O", 0.5614, 0.9977, 0.5601], ["Al", 0.9473, 0.0772, 0.3314], ["O", 0.4433, 0.6348, 0.3963], ["O", 0.4989, 0.6898, 0.7985], ["O", 0.4756, 0.8849, 0.6618], ["Al", 0.8701, 0.9383, 0.5921], ["O", 0.5208, 0.4608, 0.44], ["O", 0.3944, 0.239, 0.6857], ["O", 0.0449, 0.9123, 0.8667], ["Al", 0.6353, 0.1285, 0.2458], ["Al", 0.7217, 0.8367, 0.4825], ["O", 0.3617, 0.4061, 0.8476], ["O", 0.1279, 0.4236, 0.3862], ["Al", 0.4122, 0.7259, 0.4441], ["Al", 0.468, 0.6389, 0.5508], ["O", 0.2715, 0.2036, 0.4472], ["Al", 0.2029, 0.8996, 0.5765], ["Al", 0.4533, 0.8992, 0.2179], ["O", 0.8217, 0.4058, 0.6094], ["O", 0.6972, 0.8354, 0.4151], ["Al", 0.458, 0.0556, 0.4257], ["O", 0.5372, 0.4977, 0.6421], ["Al", 0.82, 0.54, 0.7367], ["O", 0.7232, 0.4457, 0.5152], ["O", 0.9832, 0.4317, 0.2969], ["Ba", 0.0692, 0.1313, 0.703], ["O", 0.6998, 0.035, 0.7007], ["Al", 0.4276, 0.9402, 0.5179], ["Al", 0.0974, 0.5408, 0.4168], ["O", 0.8575, 0.4618, 0.7869], ["O", 0.7498, 0.0101, 0.4805], ["O", 0.9452, 0.6197, 0.6857], ["O", 0.0325, 0.0697, 0.6079], ["Al", 0.4582, 0.8152, 0.8055], ["O", 0.7888, 0.2736, 0.2342], ["Al", 0.6592, 0.8746, 0.2949], ["O", 0.1513, 0.9646, 0.5218], ["Al", 0.9434, 0.7543, 0.6492], ["Al", 0.926, 0.5275, 0.3343], ["Al", 0.453, 0.1404, 0.6465], ["O", 0.1892, 0.0499, 0.7596], ["O", 0.5812, 0.1353, 0.3089], ["Al", 0.4692, 0.9597, 0.3294], ["Al", 0.4217, 0.3675, 0.5914], ["Al", 0.6266, 0.001, 0.6312], ["O", 0.4931, 0.2237, 0.3968], ["O", 0.0938, 0.5103, 0.746], ["O", 0.2817, 0.5292, 0.298], ["O", 0.8778, 0.6339, 0.305], ["O", 0.0885, 0.0703, 0.3566], ["Al", 0.6327, 0.677, 0.6393], ["Al", 0.6864, 0.3231, 0.5652], ["O", 0.3487, 0.3598, 0.3514], ["O", 0.6788, 0.4089, 0.7025], ["O", 0.6364, 0.1207, 0.4102], ["Al", 0.9563, 0.3654, 0.5754], ["Al", 0.9045, 0.5258, 0.4948], ["O", 0.8034, 0.763, 0.6185], ["O", 0.955, 0.8721, 0.6941], ["Al", 0.4943, 0.3987, 0.8152], ["O", 0.9165, 0.6277, 0.8716], ["O", 0.2696, 0.1284, 0.2809], ["Al", 0.0384, 0.5182, 0.6819], ["Al", 0.6085, 0.6472, 0.413], ["O", 0.2961, 0.5811, 0.5669], ["O", 0.8329, 0.939, 0.7739], ["Ba", 0.1534, 0.1516, 0.8406], ["Al", 0.2133, 0.2099, 0.3214], ["Al", 0.118, 0.4074, 0.3204], ["Ba", 0.1036, 0.7554, 0.8053], ["O", 0.7501, 0.409, 0.3492], ["Al", 0.5238, 0.4039, 0.6965], ["O", 0.0598, 0.411, 0.6335], ["O", 0.4502, 0.895, 0.4554], ["Al", 0.7686, 0.048, 0.7641], ["O", 0.9424, 0.4485, 0.4466], ["O", 0.3687, 0.8387, 0.2819], ["Al", 0.6372, 0.2403, 0.365], ["Al", 0.3439, 0.737, 0.6874], ["O", 0.2359, 0.6285, 0.4636], ["O", 0.5931, 0.9214, 0.3489], ["O", 0.5986, 0.9765, 0.7889], ["Al", 0.9837, 0.8235, 0.5245], ["O", 0.3819, 0.7304, 0.2005], ["Ba", 0.0423, 0.2257, 0.4486], ["O", 0.7859, 0.2494, 0.5413], ["Al", 0.7987, 0.4677, 0.8507], ["O", 0.6228, 0.9632, 0.2456], ["O", 0.8653, 0.1119, 0.3799], ["Al", 0.5248, 0.9736, 0.7247], ["O", 0.5259, 0.2853, 0.593], ["O", 0.2847, 0.231, 0.5516], ["O", 0.5641, 0.7421, 0.599], ["O", 0.0811, 0.2444, 0.3019], ["O", 0.6483, 0.475, 0.8454], ["O", 0.8792, 0.3564, 0.7019], ["O", 0.4281, 0.2323, 0.8003], ["O", 0.6234, 0.1625, 0.6395], ["Ba", 0.1205, 0.8688, 0.3286], ["O", 0.4536, 0.0753, 0.7155], ["O", 0.962, 0.6944, 0.4874], ["O", 0.9088, 0.2077, 0.7783], ["O", 0.8688, 0.8868, 0.527], ["O", 0.0726, 0.6311, 0.3684], ["Al", 0.704, 0.0017, 0.4046], ["O", 0.796, 0.3203, 0.8688], ["Ba", 0.7733, 0.7365, 0.8611], ["Al", 0.3592, 0.1363, 0.7466], ["Al", 0.438, 0.5525, 0.335], ["Al", 0.4075, 0.3125, 0.4085], ["H", 0.8215, 0.2994, 0.1998], ["H", 0.9143, 0.3666, 0.2722], ["H", 0.3555, 0.1721, 0.2639], ["H", 0.6197, 0.4195, 0.2344], ["H", 0.0452, 0.8598, 0.8956], ["H", 0.3714, 0.8363, 0.8874], ["H", 0.7856, 0.2834, 0.9022], ["H", 0.3687, 0.4935, 0.8479]]}, "definitions": "The barrier for holes is the channel's valence edge less the insulator's, and that for electrons is the insulator's conduction edge less the channel's. By our own rule, the glass's valence edge passes over one filled level for every 20 anions, which in oxides usually puts it 0.2 to 0.7 eV under the highest, and with nitrogen can put it further. Its conduction edge passes over up to as many empty levels that are spread over fewer than ten atoms.", "run_times": ["r²SCAN and HSE06 on the channel in our DFT code, 2 runs (3 to 12 atoms): 10 to 58 s each on 16 vCPUs (AMD EPYC).", "melt, quench and vibrations of the glass with PET-MAD, 6 runs (120 atoms): 1,122 to 2,583 s each on 4 vCPUs (AMD EPYC, Intel Xeon).", "r²SCAN relaxation of the glass in our DFT code, 6 runs (120 atoms): 113 to 193 s each on 16 vCPUs (AMD EPYC, Intel Xeon).", "levels of the glass in our DFT code, once with HSE06 and twice with dielectric-dependent PBE0, 6 runs (120 atoms): 149 to 321 s each on 16 vCPUs (AMD EPYC, Intel Xeon).", "melt and quench of the film with PET-MAD, 16 runs (154 atoms): 941 to 3,355 s each on 4 vCPUs (AMD EPYC, Intel Xeon).", "relaxation of the sheet on the film with PET-MAD and D3, 16 runs (190 atoms): 416 to 954 s each on 4 vCPUs (AMD EPYC, Intel Xeon).", "r²SCAN+rVV10 relaxation of the stack in our DFT code, 16 runs (190 atoms): 68 to 245 s each on 16 vCPUs (AMD EPYC, Intel Xeon)."]}